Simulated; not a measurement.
{"formula": "Ca2InNbO6", "space_group": "P2_1/c", "property": "electronic permittivity and Born charges", "method": {"name": "HSE06 perturbation theory, with the ions held, on the structure from r²SCAN", "program": "dft", "known_error": "In our tests of HSE06 on 19 crystals without moments, the electronic permittivity was typically 2% from the measured one, and at worst 35% too low."}, "notes": ["The indices and the reflectance, at normal incidence, hold well below the gap and above the vibrations, and the polarisability is by Clausius and Mossotti's relation. A single permittivity is a mean over directions, and the single index and the reflectance follow from the mean electronic permittivity. The principal indices are listed lowest first, and the birefringence is their spread.", "Tensors have x along a and y in the plane of a and b, and a Born tensor is that of the atom at its site's listed position, with a row for each direction of the field. An element's sites are numbered in the structure's order.", "The structure's stability wasn't tested in HSE06.", "The remaining notes are on the crystal's structure and ground state.", "In a wide-gap oxide of Ti, V, Nb, Ta, Mo or W, the gap in r²SCAN is typically 0 to 15% below the measured edge of absorption, by our tests."], "structure": {"cell": {"a": 5.512, "b": 5.722, "c": 9.634, "beta": 124.74}, "sites": [["Ca", "4e", 0.2327, 0.0552, 0.7473], ["In", "2a", 0, 0, 0], ["Nb", "2d", 0.5, 0, 0.5], ["O", "4e", 0.1564, 0.1897, 0.4486], ["O", "4e", 0.2547, 0.7123, 0.4403], ["O", "4e", 0.3669, 0.0407, 0.2609]], "relaxed_in": "r²SCAN", "starting_structure": "a calculated one from the Open Quantum Materials Database"}, "values": {"electronic_permittivity": 4.13, "refractive_index": 2.03, "principal_refractive_indices": [2.019, 2.037, 2.041], "birefringence": 0.022, "reflectance_below_the_gap": 0.116, "electronic_polarisability_Å3_per_formula_unit": 15.2, "electronic_permittivity_tensor": [[4.13, 0, 0.03], [0, 4.17, 0], [0.03, 0, 4.1]], "born_charges_e": [{"site": "Ca", "mean": 2.42, "tensor": [[2.46, 0.11, 0.1], [0.19, 2.42, 0.05], [-0.05, 0.16, 2.36]]}, {"site": "In", "mean": 3.95, "tensor": [[3.87, 0.34, -0.49], [-0.31, 4.06, 0.03], [0.45, 0.18, 3.93]]}, {"site": "Nb", "mean": 6.69, "tensor": [[6.7, 0.41, 0.54], [-0.17, 6.73, -0.09], [-0.31, -0.2, 6.64]]}, {"site": "O1", "mean": -2.57, "tensor": [[-3.19, 1.03, -0.27], [1.1, -2.69, 0.19], [-0.26, 0.09, -1.83]]}, {"site": "O2", "mean": -2.59, "tensor": [[-2.54, -1.08, -0.27], [-1.06, -3.37, -0.45], [-0.25, -0.38, -1.86]]}, {"site": "O3", "mean": -2.58, "tensor": [[-2.02, 0.01, 0.41], [0.15, -1.76, 0.22], [0.49, 0.24, -3.96]]}]}, "ground_state": {"method": "r²SCAN", "program": "dft", "energy_above_hull_meV_per_atom": 0, "magnetic_order": "none"}, "run_times": {"this_property": ["HSE06 single point (20 atoms, 12 k-points): 10 s on 16 vCPUs (AMD EPYC).", "HSE06 DFPT permittivity and Born charges with their ground state (20 atoms, 12 k-points, further k-points of its own for the field's response): 64 s on 16 vCPUs (AMD EPYC).", "Together these used 20 vCPU-minutes."]}}